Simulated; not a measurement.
{"title": "The resistivity that dilute Re adds to Al3Sc", "method": "Plane-wave PAW DFT in our DFT code, at 570 eV with a Fermi–Dirac smearing of 0.1 eV. In a small cell of 64 sites, r²SCAN relaxed each defect from one or more shaken starts with no symmetry, and the lowest end was searched for lower electronic and magnetic states in each functional but LAK, which is run without spin, and only where r²SCAN finds no moment. A moment that gains under 0.01 eV is dropped. That form, and up to two within 0.2 eV of it, were then relaxed with their symmetry held in a large cell of 216 sites at the crystal's own lattice, which chose between them. The resistivity is that of a lone defect in the infinite metal, to all orders in the large cell's self-consistent potential (on 4×4×4 k-points), and is averaged over its equivalent sites and orientations. One at.% is one defect for each 100 of the crystal's atoms. PBEsol, RPBE and LAK take the same structure, scaled to their own volume of the crystal. It's the cold, dilute limit, with no phonons, clusters or Kondo effect, and with no spin–orbit coupling unless that is named.", "our tests": "In our r²SCAN tests on about ten symmetric defects in six good metals, a denser mesh or a smearing of 0.04 eV changed the resistivity by at most 2%, and a cell of half the size by at most 4% (or 5% for one very weak scatterer). On 28 impurities' places, about twice as many fresh starts of the same kinds found nothing lower by more than about 0.01 eV, but other kinds of start often did. The functionals' spread is no bound on the error. Where H, B, C, N, O, F, P, S, Cl or Ar stands for a host atom, it was also searched from farther off that site. That found a lower form or pair at about one site in five, as their records say. Other guests had that search only in a few roomy hosts. About 600 of the searched sites also had a wider search in VASP, which led to a still lower form or pair at about 4% of them, so some of the rest probably have one too.", "lab check": "This method passed its lab check on elemental metals. The main method differed from the measured residual resistivities of 67 solutes and vacancies, in 12 elemental metals, by 30% on average, where our limit for passing is 35%. The 6 vacancies were off by a factor of 1.6 on average (5 too high), and the 12 solutes in cobalt by a factor of 1.6 on average (11 too low). The worst was a magnetic solute, too low by a factor of 4.9 in r²SCAN, but within a quarter in three other functionals. The main method differed from 6 less certain values, among them Ru's only two, by a factor of 2.3 on average. We found no measurement for Rh, Ir or a compound.", "host": {"formula": "Al3Sc", "structure": "L12", "space group": "Pm-3m (221)", "a, b and c in r²SCAN, Å": [4.087, 4.087, 4.087]}, "defects": [{"defect": "Re on the Sc site", "the added resistivity in the dilute limit, in µΩ·cm per at.%, as a mean over directions": {"r²SCAN": 21.8, "PBEsol": 21.7, "RPBE": 22.7, "LAK": 21.8}, "the methods' range, as % of their mean": 5, "that resistivity from the small cell, in r²SCAN": {"relaxed": 22.0, "with the host's atoms left on their sites": 18.1, "relaxed, with spin–orbit coupling": 21.9}, "the relaxed defect, in r²SCAN": {"nearest atoms' distances from it, Å (and those of their sites in the perfect crystal)": ["12 Al at 2.82 (2.89)"], "largest move of a host atom, Å": 0.07, "swelling of the crystal at a fixed number of sites, Å³, from the stress": -12.1, "Bader charge, e": -3.41, "host atoms' median Bader charges, e": {"Sc": 1.26, "Al": -0.42}}, "search": {"starts": 1}}, {"defect": "Re on the Al site", "the added resistivity in the dilute limit, in µΩ·cm per at.%, as a mean over directions": {"r²SCAN": 30.5, "PBEsol": 30.8, "RPBE": 30.9, "LAK": 30.0}, "the methods' range, as % of their mean": 3, "that resistivity from the small cell, in r²SCAN": {"relaxed": 30.5, "with the host's atoms left on their sites": 31.5, "relaxed, with spin–orbit coupling": 30.1}, "the relaxed defect, in r²SCAN": {"nearest atoms' distances from it, Å (and those of their sites in the perfect crystal)": ["8 Al at 2.77 (2.89)", "4 Sc at 2.90 (2.89)"], "largest move of a host atom, Å": 0.12, "swelling of the crystal at a fixed number of sites, Å³, from the stress": -1.4, "Bader charge, e": -3.36, "host atoms' median Bader charges, e": {"Sc": 1.26, "Al": -0.42}}, "search": {"starts": 1}}], "where it sits": {"about": "Each place's energy over the lowest one's, in eV, with any host atom that it replaces returned to the crystal. Vibrations are left out, and this doesn't say how much dissolves. The energies depend on the host's chemical potentials, and are given at the two outer bounds, where one of its own point defects costs nothing. A compound that forms a second phase first can stop an eV or more short of either. A functional is left out if those defects lack it, or if in it they would form by themselves. A place that is lowest at both bounds is lowest at any composition, and otherwise these don't settle it.", "at the bound that is rich in Al": {"on the Sc site": {"r²SCAN": 0.0, "PBEsol": 0.0, "RPBE": 0.0}, "on the Al site": {"r²SCAN": 0.54, "PBEsol": 0.63, "RPBE": 0.34}}, "at the bound that is rich in Sc": {"on the Sc site": {"r²SCAN": 2.92, "PBEsol": 2.75, "RPBE": 2.63}, "on the Al site": {"r²SCAN": 0.0, "PBEsol": 0.0, "RPBE": 0.0}}, "halfway between those": {"on the Sc site": {"r²SCAN": 1.19, "PBEsol": 1.06, "RPBE": 1.15}, "on the Al site": {"r²SCAN": 0.0, "PBEsol": 0.0, "RPBE": 0.0}}}, "series": ["The resistivity of Re in place of an atom in conductors for wiring", "The resistivity of foreign atoms on the Sc site of Al3Sc", "The resistivity of foreign atoms on the Al site of Al3Sc"], "structures, in r²SCAN": {"crystal": {"primitive vectors, Å": [[4.0871, 0.0, 0.0], [0.0, 4.0871, 0.0], [0.0, 0.0, 4.0871]], "atoms, Å": ["Sc 0 0 0", "Al 0 2.0435 2.0435", "Al 2.0435 0 2.0435", "Al 2.0435 2.0435 0"], "supercell, in primitive vectors": [[3, 0, 3], [0, 3, 3], [-3, 0, 3]]}, "Re on the Sc site": {"place in the crystal, Å": [0.0, 0.0, 0.0], "nearest atoms, from there": ["Re 0 0 0", "Al -1.992 -1.992 0", "Al 0 1.992 1.992", "Al 1.992 0 1.992", "Al 1.992 1.992 0", "Al 0 1.992 -1.992", "Al 1.992 0 -1.992", "Al 0 -1.992 -1.992", "Al 0 -1.992 1.992", "Al 1.992 -1.992 0", "Al -1.992 0 -1.992", "Al -1.992 0 1.992", "Al -1.992 1.992 0", "Sc 4.104 0 0", "Sc 0 0 4.104", "Sc 0 0 -4.104", "Sc 0 4.104 0", "Sc 0 -4.104 0", "Sc -4.104 0 0"]}, "Re on the Al site": {"place in the crystal, Å": [0.0, 2.044, 2.044], "nearest atoms, from there": ["Re 0 0 0", "Al -1.979 0 1.945", "Al 1.979 -1.945 0", "Al 1.979 0 -1.945", "Al 1.979 0 1.945", "Al 1.979 1.945 0", "Al -1.979 -1.945 0", "Al -1.979 0 -1.945", "Al -1.979 1.945 0", "Sc 0 -2.053 -2.053", "Sc 0 -2.053 2.053", "Sc 0 2.053 2.053", "Sc 0 2.053 -2.053", "Al 0 0 4.1", "Al 0 0 -4.1", "Al 0 4.1 0", "Al 0 -4.1 0", "Al 4.101 0 0", "Al -4.101 0 0"]}}, "run_times": ["r²SCAN relaxation of the perfect crystal in our DFT code (4 atoms): 6 s on 8 vCPUs (AMD EPYC).", "r²SCAN relaxations from several starts, without symmetry, in our DFT code, 2 runs (64 atoms): 340 to 561 s each on 16 vCPUs (Intel Xeon, Intel Xeon Platinum 8375C).", "r²SCAN search for lower electronic states in our DFT code, 2 runs (64 atoms): 346 to 534 s each on 16 vCPUs (AMD EPYC 9755, Intel Xeon).", "PBEsol stresses of the perfect crystal, for its volume, in our DFT code (4 atoms): 9 s on 8 vCPUs (AMD EPYC).", "PBEsol search for lower electronic states in our DFT code, 2 runs (64 atoms): 72 to 194 s each on 16 vCPUs (Intel Xeon, Intel Xeon 6975P-C).", "RPBE stresses of the perfect crystal, for its volume, in our DFT code (4 atoms): 8 s on 8 vCPUs (AMD EPYC).", "RPBE search for lower electronic states in our DFT code, 2 runs (64 atoms): 53 to 105 s each on 16 vCPUs (AMD EPYC).", "r²SCAN relaxation in our DFT code, 2 runs (216 atoms): 190 to 235 s each on 16 vCPUs (AMD EPYC 9755, Intel Xeon Platinum 8488C).", "r²SCAN residual resistivity in our DFT code, 6 runs (64 to 216 atoms): 33 to 622 s each on 16 vCPUs (AMD EPYC 9755, Intel Xeon 6975P-C, Intel Xeon Platinum 8488C).", "PBEsol residual resistivity in our DFT code, 2 runs (216 atoms): 198 to 530 s each on 16 vCPUs (AMD EPYC, Intel Xeon).", "RPBE residual resistivity in our DFT code, 2 runs (216 atoms): 412 to 433 s each on 16 vCPUs (AMD EPYC 9755, Intel Xeon 6975P-C).", "LAK stresses of the perfect crystal, for its volume, in our DFT code (4 atoms): 9 s on 8 vCPUs (AMD EPYC).", "LAK residual resistivity in our DFT code, 2 runs (216 atoms): 521 to 1,081 s each on 16 vCPUs (Intel Xeon, Intel Xeon Platinum 8259CL).", "r²SCAN+SOC residual resistivity in our DFT code, 2 runs (64 atoms): 237 to 322 s each on 16 vCPUs (Intel Xeon, Intel Xeon 6975P-C).", "r²SCAN single point on the perfect supercell in our DFT code, 2 runs (64 to 216 atoms): 6 to 18 s each on 16 vCPUs (AMD EPYC).", "PBEsol single point on the perfect supercell in our DFT code (216 atoms): 18 s on 16 vCPUs (AMD EPYC).", "RPBE single point on the perfect supercell in our DFT code (216 atoms): 18 s on 16 vCPUs (AMD EPYC).", "r²SCAN stresses of the perfect crystal, for its volume, in our DFT code (4 atoms): 10 s on 8 vCPUs (AMD EPYC)."]}